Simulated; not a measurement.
{"material": "amorphous SiO₂/largely crystalline HfO₂ with an oxide layer of 50% Mg and 50% Po, at 10.9×10¹⁴ cations/cm²", "family": "thinner and thicker dipole layers between amorphous silica and largely crystalline hafnia", "design": {"dopant": "Mg", "codopant": "Po", "share": 50, "cations": 12}, "added_cations_1e14_per_cm2": {"Mg": 5.44, "Po": 5.44}, "method": "Learned potentials made this structure. NEP89 quenched the two films, and PET-MAD relaxed them, and then, with every mass set to 25 u, melted the middle of the stack at 5000 K, held it at 3200 K for 4.5 ps, cooled it to 1400 K in 9 ps and then to 100 K, and relaxed it. r²SCAN at 500 eV (PAW, Γ point, dipole correction) then relaxed it for up to 12 steps, towards 0.12 eV/Å. Atoms tagged 0 stayed where the potentials put them, and those tagged 2 moved as one body. The undoped stacks' and crystalline oxides' values were calculated beforehand in the DFT code, with the same PAW files. A threshold shift is the vacuum step of a blank, which is the same stack with a layer of HfO₂, less this stack's. The blank's layer has as many cations as this one. What HSE06 adds to the blank is taken from a blank with eight. No cell was tested for whether bonds still join the silica to the hafnia.", "check_against_measurements": "At this dose the method failed its check. With La, Al and Y, mean shifts from the blank were 0.37 V off, where predicting no shift gives 0.29, though the three came out in the measured order. From the stack with no layer, which wasn't the check's zero, they were 0.20 V off. The measured values were interpolated or scaled from other doses, and the other elements and quantities are unchecked at this one. Measured with Mg alone, in other stacks: −0.2 V (Ritzenthaler et al., ICICDT 2015) and −0.5 V (Sato et al., VLSI Symposium 2008), both at unknown doses. No measured shift was compared for Po.", "limits": "There is no silicon channel, gate metal or fixed charge, and the layer was put at the interface by hand. The potentials have no explicit long-range electrostatics. PET-MAD's energies favour large dipoles more than r²SCAN's do, so it probably exaggerates differences between layers. The slab's free faces can set its gap. The melt's height is fixed by an assumed volume for each oxide, which the added thickness mostly repeats.", "note": "This is one small glass. Its step scatters from glass to glass by 0.6 to 1.2 V, depending on the layer, so only the mean of many is a prediction. A state's shares are as the DFT code divides it among the atoms, and another division would give other shares.", "zero_of_the_shifts": "The blank only adds HfO₂ to HfO₂, which should shift nothing, yet its vacuum step lies 0.41 ± 0.05 V from that of the stack with no layer, for an unknown cause. So the zero of these shifts is unsure by about that much, and those from the blank were mostly more negative than the measured ones.", "threshold_shift_of_all_cells_V": {"mean": -0.661, "standard_error": 0.072, "cells": 127, "mean_from_the_stack_with_no_layer": -0.252}, "r2SCAN": {"vacuum_step_hafnia_less_silica_eV": -1.175, "slab_gap_eV": 2.7, "highest_filled_state_shares": {"O": 0.94, "Si": 0.04, "Hf": 0.0, "Mg": 0.02, "Po": 0.0}, "lowest_empty_state_shares": {"O": 0.44, "Si": 0.02, "Hf": 0.01, "Mg": 0.01, "Po": 0.51}, "threshold_shift_V": -0.164, "largest_force_left_eV_per_angstrom": 0.248, "dopants": {"Mg": {"effective_coordination_number": 4.62, "oxygen_bond_angstrom": 2.053, "share_of_its_oxygens_on_Si": 0.31, "share_of_its_oxygens_on_Hf": 0.58}, "Po": {"effective_coordination_number": 3.41, "oxygen_bond_angstrom": 2.063, "share_of_its_oxygens_on_Si": 0.35, "share_of_its_oxygens_on_Hf": 0.5}}, "Si_O_Si_bridges": 41, "oxygens_on_one_Si": 14, "O_O_bonds": 0}, "structure_from_the_learned_potentials": {"cell_angstrom": [10.5, 10.5, 30.0], "elements": "O O O O O O O O O O Si O O Si O Si O Si Si Si O O Si O Si Si O O O O O O O O O Si Si Si Si O O O O Si Si Si Si O O O O O O Si O Si Si Si O Si Si O O O Si O O O O O O O Hf O O Hf O O O Hf Hf O Hf O Hf Hf Hf Hf O Hf O O Hf O O O Hf Hf Hf O O O O O O O O O O O O Hf Hf O Hf Hf O O O Hf O O Hf O O O O O Hf O O O O O O Hf O O Hf O O O O Hf Mg O O O O Mg O O Mg O O Po Mg O O Po O Po O Po Po O O O O O Mg Mg O Po", "tags": "000000101001100110010111001110000001011111110011010100101011101010111111111211222211112211212122112222211112221211221211111121212122122122112222111111111111111111111111111111", "positions_angstrom": [[5.554, 1.892, 6.243], [6.562, 4.452, 5.735], [10.26, 9.547, 7.68], [0.335, 1.472, 8.799], [4.855, 10.169, 7.608], [3.696, 0.195, 5.267], [10.218, 7.28, 10.2], [0.95, 10.071, 5.354], [3.613, 8.292, 10.779], [6.982, 8.707, 7.708], [5.445, 3.518, 6.537], [4.304, 0.394, 11.318], [6.537, 1.471, 10.343], [2.313, 3.588, 6.171], [0.058, 5.784, 7.946], [3.625, 7.071, 9.696], [9.552, 4.347, 18.912], [0.138, 5.9, 6.332], [1.889, 1.726, 8.403], [6.914, 1.193, 17.402], [4.656, 7.613, 8.513], [2.142, 6.689, 9.198], [3.386, 8.377, 12.382], [7.962, 3.469, 9.487], [2.177, 0.62, 5.727], [10.296, 10.442, 9.009], [8.147, 7.505, 11.853], [3.454, 10.456, 15.84], [6.735, 10.254, 12.32], [8.821, 9.131, 5.65], [3.919, 3.954, 6.079], [5.776, 3.847, 8.127], [0.394, 7.495, 5.982], [2.238, 0.575, 7.335], [6.264, 9.827, 5.467], [5.902, 0.115, 11.038], [7.304, 8.705, 6.095], [4.289, 1.361, 15.567], [0.617, 6.07, 9.461], [6.447, 7.803, 14.99], [8.76, 0.434, 9.44], [6.817, 5.692, 10.206], [8.055, 4.93, 12.424], [4.424, 5.852, 12.173], [7.601, 5.665, 6.177], [6.919, 4.729, 8.931], [0.936, 9.908, 11.677], [1.906, 8.962, 12.574], [7.612, 5.646, 7.8], [4.155, 5.763, 10.569], [9.173, 5.46, 5.731], [4.807, 1.383, 14.063], [2.057, 3.175, 7.718], [10.387, 9.056, 6.138], [0.832, 9.774, 10.062], [5.102, 0.3, 6.123], [7.276, 6.132, 11.702], [5.566, 8.991, 8.473], [0.451, 4.79, 10.373], [3.083, 1.463, 11.28], [8.128, 1.817, 10.157], [7.103, 7.134, 5.64], [4.624, 4.65, 13.176], [1.957, 2.213, 5.304], [9.793, 7.656, 11.726], [1.336, 4.87, 5.821], [5.941, 9.408, 9.956], [3.234, 6.764, 12.819], [3.476, 2.717, 12.162], [1.621, 0.876, 11.936], [2.817, 1.701, 9.704], [0.03, 6.63, 12.732], [4.63, 8.239, 19.369], [1.937, 4.616, 14.624], [8.157, 6.851, 21.012], [1.205, 7.204, 23.201], [0.683, 1.182, 15.641], [9.876, 6.054, 15.256], [8.205, 5.838, 24.677], [9.955, 4.539, 24.306], [4.707, 1.955, 23.204], [4.707, 5.836, 24.673], [9.906, 5.663, 20.579], [6.364, 1.447, 18.959], [2.885, 4.467, 16.75], [8.27, 2.921, 19.48], [6.453, 9.788, 24.303], [6.458, 4.542, 24.304], [6.186, 6.52, 18.784], [6.244, 0.335, 20.703], [6.454, 8.315, 22.911], [10.139, 6.772, 18.754], [1.204, 1.953, 23.205], [1.098, 6.982, 21.081], [1.204, 8.644, 24.726], [8.203, 0.586, 24.68], [2.915, 0.432, 20.552], [10.178, 5.425, 17.254], [9.953, 9.79, 24.304], [2.956, 3.065, 22.919], [9.955, 3.065, 22.918], [8.202, 8.645, 24.723], [4.708, 3.395, 24.73], [4.77, 1.749, 21.014], [4.579, 9.686, 20.895], [4.605, 4.499, 20.745], [8.206, 4.276, 20.997], [4.702, 0.586, 24.676], [9.955, 8.315, 22.914], [2.955, 8.316, 22.914], [1.156, 8.854, 17.26], [8.204, 7.203, 23.198], [2.796, 5.679, 20.561], [4.812, 3.661, 17.343], [4.704, 7.204, 23.199], [2.956, 4.539, 24.306], [1.28, 9.773, 20.274], [1.206, 5.834, 24.674], [3.422, 9.878, 18.744], [6.505, 5.582, 20.636], [6.562, 4.059, 19.086], [1.119, 4.511, 20.627], [10.157, 0.434, 20.561], [4.845, 6.992, 21.063], [8.206, 3.396, 24.73], [10.052, 1.769, 19.047], [9.952, 5.786, 22.718], [10.01, 9.246, 12.124], [8.205, 1.953, 23.205], [8.165, 1.402, 20.978], [1.204, 3.393, 24.733], [2.947, 0.537, 22.719], [9.316, 9.436, 19.465], [2.955, 5.788, 22.719], [9.951, 0.537, 22.72], [4.533, 3.13, 19.308], [4.704, 8.644, 24.727], [6.452, 0.538, 22.719], [6.241, 5.113, 17.277], [9.853, 3.251, 14.77], [1.202, 0.585, 24.678], [6.457, 5.788, 22.716], [6.458, 3.066, 22.916], [2.953, 9.791, 24.304], [9.889, 2.324, 16.672], [8.113, 5.172, 16.652], [6.657, 9.13, 19.676], [5.866, 6.695, 12.327], [2.951, 4.47, 18.794], [1.118, 8.073, 19.21], [0.882, 3.685, 17.232], [6.633, 3.626, 14.663], [1.179, 3.077, 19.29], [4.541, 5.921, 16.336], [1.606, 6.112, 16.687], [5.708, 2.899, 13.027], [6.45, 8.596, 13.166], [9.012, 2.187, 11.421], [4.485, 8.915, 13.38], [1.191, 2.581, 14.205], [2.897, 1.919, 19.147], [7.976, 8.543, 18.263], [1.226, 1.68, 21.128], [4.62, 7.984, 15.7], [1.975, 0.12, 17.313], [8.01, 2.382, 17.311], [7.755, 10.316, 17.232], [3.147, 2.557, 15.74], [5.438, 8.565, 17.458], [5.599, 1.249, 16.504], [8.375, 4.618, 14.555], [9.378, 4.019, 11.078], [2.949, 7.175, 19.21], [1.17, 6.57, 14.532]]}, "structure_after_r2SCAN": {"cell_angstrom": [10.5, 10.5, 30.0], "elements": "O O O O O O O O O O Si O O Si O Si O Si Si Si O O Si O Si Si O O O O O O O O O Si Si Si Si O O O O Si Si Si Si O O O O O O Si O Si Si Si O Si Si O O O Si O O O O O O O Hf O O Hf O O O Hf Hf O Hf O Hf Hf Hf Hf O Hf O O Hf O O O Hf Hf Hf O O O O O O O O O O O O Hf Hf O Hf Hf O O O Hf O O Hf O O O O O Hf O O O O O O Hf O O Hf O O O O Hf Mg O O O O Mg O O Mg O O Po Mg O O Po O Po O Po Po O O O O O Mg Mg O Po", "tags": "000000101001100110010111001110000001011111110011010100101011101010111111111211222211112211212122112222211112221211221211111121212122122122112222111111111111111111111111111111", "positions_angstrom": [[5.554, 1.892, 6.243], [6.562, 4.452, 5.735], [10.26, 9.547, 7.68], [0.335, 1.472, 8.799], [4.855, 10.169, 7.608], [3.696, 0.195, 5.267], [10.117, 7.332, 10.149], [0.95, 10.071, 5.354], [3.574, 8.31, 10.777], [6.982, 8.707, 7.708], [5.445, 3.518, 6.537], [4.315, 0.404, 11.346], [6.596, 1.475, 10.507], [2.313, 3.588, 6.171], [0.058, 5.784, 7.946], [3.572, 7.11, 9.664], [8.992, 3.914, 18.704], [0.138, 5.9, 6.332], [1.889, 1.726, 8.403], [6.24, 0.816, 17.209], [4.656, 7.613, 8.513], [2.072, 6.79, 9.184], [3.282, 8.363, 12.371], [7.952, 3.48, 9.544], [2.177, 0.62, 5.727], [10.296, 10.442, 9.009], [8.026, 7.511, 11.807], [2.757, 10.161, 15.508], [6.664, 10.168, 12.41], [8.821, 9.131, 5.65], [3.919, 3.954, 6.079], [5.776, 3.847, 8.127], [0.394, 7.495, 5.982], [2.238, 0.575, 7.335], [6.264, 9.827, 5.467], [5.913, 0.09, 11.093], [7.304, 8.705, 6.095], [3.627, 1.06, 15.379], [0.567, 6.134, 9.452], [6.135, 7.458, 14.971], [8.783, 0.458, 9.508], [6.744, 5.7, 10.183], [7.842, 4.921, 12.453], [4.287, 5.86, 12.11], [7.601, 5.665, 6.177], [6.919, 4.729, 8.931], [0.886, 9.903, 11.646], [1.805, 8.939, 12.558], [7.612, 5.646, 7.8], [4.048, 5.768, 10.51], [9.173, 5.46, 5.731], [4.359, 1.315, 13.984], [2.057, 3.175, 7.718], [10.387, 9.056, 6.138], [0.843, 9.758, 10.037], [5.102, 0.3, 6.123], [7.144, 6.146, 11.685], [5.566, 8.991, 8.473], [0.405, 4.872, 10.39], [3.063, 1.428, 11.249], [8.17, 1.841, 10.24], [7.103, 7.134, 5.64], [4.484, 4.672, 13.12], [1.957, 2.213, 5.304], [9.665, 7.699, 11.669], [1.336, 4.87, 5.821], [5.946, 9.438, 9.954], [3.117, 6.761, 12.795], [3.458, 2.769, 12.009], [1.616, 0.854, 11.914], [2.832, 1.65, 9.679], [-0.147, 6.661, 12.684], [4.006, 7.874, 19.13], [1.39, 4.433, 14.464], [7.523, 6.494, 20.755], [0.552, 6.835, 22.954], [-0.052, 0.862, 15.45], [9.404, 5.984, 15.156], [7.551, 5.47, 24.43], [9.302, 4.17, 24.059], [4.054, 1.586, 22.957], [4.054, 5.467, 24.426], [9.281, 5.3, 20.359], [5.723, 1.076, 18.767], [2.306, 4.114, 16.582], [7.611, 2.567, 19.274], [5.8, 9.419, 24.056], [5.804, 4.174, 24.057], [5.578, 6.157, 18.498], [5.591, -0.055, 20.481], [5.8, 7.947, 22.664], [9.502, 6.407, 18.551], [0.551, 1.585, 22.958], [0.458, 6.632, 20.83], [0.55, 8.275, 24.479], [7.55, 0.217, 24.434], [2.269, 0.078, 20.293], [9.628, 5.055, 17.091], [9.3, 9.421, 24.057], [2.303, 2.696, 22.673], [9.302, 2.697, 22.671], [7.549, 8.276, 24.476], [4.055, 3.027, 24.484], [4.113, 1.374, 20.773], [3.911, 9.318, 20.646], [4.001, 4.126, 20.551], [7.56, 3.915, 20.758], [4.048, 0.217, 24.429], [9.302, 7.946, 22.667], [2.302, 7.948, 22.667], [0.59, 8.432, 16.882], [7.551, 6.835, 22.952], [2.184, 5.334, 20.336], [4.172, 3.238, 17.108], [4.051, 6.835, 22.952], [2.303, 4.17, 24.059], [0.64, 9.442, 19.9], [0.552, 5.466, 24.427], [2.807, 9.529, 18.456], [5.867, 5.246, 20.361], [5.926, 3.692, 18.84], [0.511, 4.159, 20.408], [9.491, 0.049, 20.294], [4.205, 6.626, 20.804], [7.553, 3.028, 24.484], [9.384, 1.36, 18.746], [9.299, 5.418, 22.472], [9.921, 9.291, 12.055], [7.552, 1.584, 22.959], [7.527, 1.034, 20.732], [0.551, 3.024, 24.487], [2.294, 0.169, 22.472], [8.66, 9.056, 19.224], [2.302, 5.42, 22.473], [9.297, 0.168, 22.474], [3.921, 2.768, 19.114], [4.051, 8.275, 24.48], [5.799, 0.169, 22.473], [5.684, 4.609, 16.916], [9.211, 3.14, 14.874], [0.549, 0.216, 24.431], [5.803, 5.419, 22.469], [5.804, 2.697, 22.67], [2.3, 9.422, 24.057], [9.231, 1.942, 16.642], [7.624, 4.988, 16.56], [6.034, 8.739, 19.493], [5.725, 6.713, 12.268], [2.385, 4.125, 18.616], [0.493, 7.69, 18.932], [0.361, 3.292, 17.038], [6.092, 3.672, 14.856], [0.546, 2.691, 19.105], [4.005, 5.582, 16.125], [1.07, 5.773, 16.648], [5.345, 2.841, 13.101], [6.296, 8.522, 13.255], [9.096, 2.25, 11.477], [4.355, 8.902, 13.403], [0.441, 2.38, 14.201], [2.267, 1.557, 18.89], [7.294, 8.16, 18.042], [0.562, 1.306, 20.859], [4.244, 7.618, 15.488], [1.357, -0.287, 17.071], [7.28, 2.062, 17.083], [7.109, 9.964, 17.019], [2.452, 2.232, 15.527], [4.862, 8.293, 17.255], [4.868, 0.809, 16.389], [7.899, 4.632, 14.536], [9.329, 4.116, 11.108], [2.326, 6.836, 18.979], [0.748, 6.424, 14.588]]}, "run_times": ["melt and quench of 2 cells with the learned potential PET-MAD, 64 runs (174 atoms): 2,159 to 5,844 s each on 4 vCPUs (AMD EPYC, Intel Xeon).", "r²SCAN relaxation, 128 runs (174 atoms): 508 to 2,954 s each on 16 vCPUs (AMD EPYC, Intel Xeon).", "HSE06 single point, 4 runs (174 atoms): 959 to 1,443 s each on 16 vCPUs (AMD EPYC)."]}